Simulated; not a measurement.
{"formula": "BaCuSi2P3", "space_group": "P2_1/m", "property": "lattice thermal conductivity", "of": {"temperature_K": 600}, "method": {"name": "the phonons' Boltzmann equation with three-phonon, four-phonon and isotope scattering, and wave-like tunnelling between branches, on forces from r²SCAN", "program": "The DFT code, phono3py 4.13 and FourPhonon 1.3, with our own scripts for the force constants", "known_error": "In our test of r²SCAN near 300 K on 7 crystals with such strongly damped phonons, it was typically a factor of 1.4 from the measured value, and mostly too low."}, "notes": ["The crystal is taken as perfectly ordered, and any mixing of its elements on one kind of site, as in a solid solution, would usually lower the conductivity, and greatly if their masses differ widely.", "The conductivity is a mean over directions, for the perfect lattice as it is at 0 K, whether or not that survives to this temperature.", "The force constants were fitted to the forces in 100 randomly displaced supercells, with Born charges found by perturbation theory with r²SCAN.", "The strongest bonds set the cubic forces' share, which says little of a loosely held atom.", "The carriers' medians are weighted by the heat that each mode carries, and that of the free path needn't be the product of the other two. These medians follow whichever modes still carry the heat, so more scattering can raise them.", "Branches are counted from the lowest at each wavevector.", "The phonons' mesh has 585 wavevectors, and a listed mode's share of the heat is that of all its equivalent wavevectors together. The modes nearest Γ also stand for the longer waves that the mesh misses, so their shares, and those of the lowest frequencies, depend on the mesh. The four-phonon rates are sampled at random, so the lifetime and share of a mode that is scattered mostly that way can be far off.", "Tunnelling between branches is in the conductivity, and is left out of the shares of the heat and of the medians.", "The grains' walls are taken to scatter every phonon. The values by axis within one grain have the bulk crystal's tunnelling.", "An element's sites are numbered in the order in which the structure lists them.", "Wavevectors q are in the reciprocal axes of the conventional cell."], "caution": "Some of these results are doubtful; see the notes after them.", "values": {"conductivity_W_per_m_K": 0.88, "conductivity_by_axis_W_per_m_K": {"a": 0.92, "b": 1.1, "c": 0.63}, "isotopically_pure_conductivity_W_per_m_K": 0.88, "conductivity_in_100_nm_grains_W_per_m_K": 0.77, "conductivity_by_axis_within_one_100_nm_grain_W_per_m_K": {"a": 0.81, "b": 0.99, "c": 0.53}, "frequency_below_which_heat_is_carried_in_100_nm_grains_cm-1": {"50%": 56, "90%": 304}, "percent_of_heat_by_the_lowest_three_branches_in_100_nm_grains": 49, "lattice_thermal_diffusivity_mm2_per_s": 0.48, "isochoric_heat_capacity_MJ_per_m3_K": 1.83, "heat_carriers": {"median_free_path_nm": 4.9, "median_speed_km_per_s": 2.0, "median_lifetime_ps": 3.1, "percent_of_heat_capacity_that_carries_half_the_heat": 1.2}, "frequency_below_which_heat_is_carried_cm-1": {"50%": 45, "90%": 223}, "percent_of_heat_by_frequency_cm-1": {"0 to 50": 54, "50 to 100": 19, "100 to 150": 6, "150 to 200": 10, "200 to 250": 1, "250 to 300": 1, "300 to 350": 3, "350 to 400": 2, "over 400": 4}, "percent_of_heat_by_branch": {"1": 23, "2": 18, "3": 14, "4": 2, "5": 3, "6": 3, "7 to 42": 36}, "modes_that_carry_the_most_heat": [{"branch": 3, "at": "q = (0, 0, 1/9)", "equivalent_wavevectors": 2, "frequency_cm-1": 21, "speed_km_per_s": 3.7, "lifetime_ps": 23, "percent_of_heat": 3.3}, {"branch": 2, "at": "q = (1/13, 0, −1/13)", "equivalent_wavevectors": 2, "frequency_cm-1": 17, "speed_km_per_s": 2.8, "lifetime_ps": 39, "percent_of_heat": 3.3}, {"branch": 1, "at": "q = (0, 1/5, 1/9)", "equivalent_wavevectors": 4, "frequency_cm-1": 22, "speed_km_per_s": 2.6, "lifetime_ps": 17, "percent_of_heat": 2.4}, {"branch": 3, "at": "q = (0, 1/5, 0)", "equivalent_wavevectors": 2, "frequency_cm-1": 36, "speed_km_per_s": 4.4, "lifetime_ps": 8.2, "percent_of_heat": 2.2}, {"branch": 3, "at": "q = (0, 1/5, 1/9)", "equivalent_wavevectors": 4, "frequency_cm-1": 40, "speed_km_per_s": 4.0, "lifetime_ps": 5.5, "percent_of_heat": 1.8}, {"branch": 2, "at": "q = (0, 1/5, 0)", "equivalent_wavevectors": 2, "frequency_cm-1": 21, "speed_km_per_s": 3.0, "lifetime_ps": 13, "percent_of_heat": 1.6}, {"branch": 1, "at": "q = (1/13, 0, −1/13)", "equivalent_wavevectors": 2, "frequency_cm-1": 16, "speed_km_per_s": 3.1, "lifetime_ps": 14, "percent_of_heat": 1.5}, {"branch": 2, "at": "q = (1/13, 1/5, 4/117)", "equivalent_wavevectors": 4, "frequency_cm-1": 30, "speed_km_per_s": 2.7, "lifetime_ps": 9.2, "percent_of_heat": 1.4}], "heat_capacity_weighted_anharmonic_linewidth_percent_of_frequency": 4.0, "that_linewidth_without_four_phonon_scattering_percent": 2.4, "cubic_forces_at_classical_thermal_displacements_percent_of_harmonic": 27, "four_phonon_percent_of_heat_carrying_phonons_scattering": 25, "tunnelling_percent_of_conductivity": 17}, "structure": {"cell": {"a": 4.56, "b": 10.198, "c": 6.97, "beta": 109.24}, "sites": [["Ba", "2e", 0.2207, 0.25, 0.0088], ["Cu", "2e", 0.4138, 0.25, 0.5973], ["Si", "4f", 0.231, 0.559, 0.5274], ["P", "2e", 0.9147, 0.25, 0.3685], ["P", "4f", 0.3785, 0.5539, 0.2467]], "relaxed_in": "r²SCAN", "starting_structure": "a calculated one from the Open Quantum Materials Database"}, "ground_state": {"method": "r²SCAN", "program": "dft", "energy_above_hull_meV_per_atom": 9, "magnetic_order": "none"}, "notes_on_the_results": {"notes": ["The conductivity would be 32% higher without four-phonon scattering, and unchanged in the relaxation-time approximation.", "Our own correction for the longest sound waves, which phono3py's mesh samples poorly, gives 10% of the conductivity.", "Tunnelling isn't calculated again for the mean values without four-phonon scattering, with one isotope of each element and in grains, but is held at 0.15 W/(m K).", "By the fitted force constants, the lowest optical mode at Γ is 52 cm⁻¹, moving the atoms mostly along c, with 50% of its kinetic energy on Ba and 47% on Cu; and the lowest mode of the waves that double the cell, at q = (0, 1/2, 0), is 35 cm⁻¹, moving the atoms mostly along c, with 44% of its kinetic energy on Ba, 27% on Cu, 19% on P (11% on P2) and 10% on Si. Under 40 cm⁻¹ the fit can be off by tens of cm⁻¹, and can hide a weak instability.", "At 600 K its phonons are strongly damped. Heat then also shifts their frequencies, which is left out, and can change the value by a third or more.", "A separate calculation of its harmonic spectrum, by frozen waves, found no imaginary mode at its own wavevectors.", "The remaining notes are on the crystal's structure and ground state.", "At its size, the gap in r²SCAN is typically 20 to 40% too narrow, by our tests, and can be under half the real one."]}, "run_times": {"this_property": ["Drawing of randomly displaced supercells: 2 s on 4 vCPUs (AMD EPYC).", "r²SCAN single point, 104 runs: from 8 s (42 atoms, 2×2×2 k-mesh) to 52 s (70 atoms, 24 k-points) on 16 vCPUs (AMD EPYC), summing to 27 min.", "r²SCAN DFPT permittivity and Born charges with their ground state (14 atoms, 90 k-points, further k-points of its own for the field's response): 91 s on 16 vCPUs (AMD EPYC).", "phono3py and FourPhonon, phonon Boltzmann transport with three-phonon scattering and randomly sampled four-phonon processes, after a fit of force constants to given forces (14 atoms, 585 three-phonon q-points): 3.9 min on 16 vCPUs (Intel Xeon).", "Together these used 8.6 vCPU-hours."]}}